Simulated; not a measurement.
{"formula": "C18H16O4", "space_group": "P-1", "property": "electric field gradients and quadrupole couplings", "method": {"name": "r²SCAN+rVV10", "program": "dft", "known_error": "In our tests on 74 crystals, 83 quadrupole couplings of various elements lay typically 10% from the measured ones, and within 25% four times in five, though small ones can be far off."}, "notes": ["The gradients are for atoms at rest. Vzz is the tensor's principal value of largest size. A coupling is the size of eQVzz/h, for the isotope's tabulated quadrupole moment Q (Stone, IAEA, INDC(NDS)-0833, 2021). A site's number counts its element's sites in the structure's order.", "Our tests had no ²H. Where water or a CH₃, NH₃ or NH₄ group turns, a measured coupling is an average, and can be far smaller.", "The remaining notes are on the crystal's structure and ground state.", "In a crystal of molecules, the gap in r²SCAN+rVV10 was typically 35 to 45% narrower than by G₀W₀ in our tests."], "caution": "Some of these results are doubtful; see the notes after them.", "structure": {"cell": {"a": 7.647, "b": 10.219, "c": 10.315, "alpha": 107.54, "beta": 108.33, "gamma": 100.2}, "sites": [["C", "2i", 0.0574, 0.2428, 0.1889], ["C", "2i", 0.0789, 0.2687, 0.0702], ["C", "2i", 0.1557, 0.1592, 0.2505], ["C", "2i", 0.1601, 0.7378, 0.4457], ["C", "2i", 0.2003, 0.2103, 0.0081], ["C", "2i", 0.192, 0.8859, 0.4983], ["C", "2i", 0.2259, 0.2333, 0.8775], ["C", "2i", 0.1959, 0.6702, 0.3219], ["C", "2i", 0.2663, 0.3861, 0.8865], ["C", "2i", 0.2534, 0.9662, 0.4247], ["C", "2i", 0.2699, 0.0921, 0.1852], ["C", "2i", 0.2813, 0.124, 0.4759], ["C", "2i", 0.2911, 0.1231, 0.0659], ["C", "2i", 0.2637, 0.7505, 0.2509], ["C", "2i", 0.2883, 0.8984, 0.2996], ["C", "2i", 0.3273, 0.5308, 0.7552], ["C", "2i", 0.3977, 0.5205, 0.6327], ["C", "2i", 0.3527, -0.0222, 0.215], ["H", "2i", -0.0038, 0.6636, 0.9729], ["H", "2i", 0.0335, 0.7112, 0.7605], ["H", "2i", 0.0957, 0.1712, 0.7765], ["H", "2i", 0.1065, 0.6758, 0.5015], ["H", "2i", 0.1682, 0.9391, 0.5965], ["H", "2i", 0.1901, 0.556, 0.7326], ["H", "2i", 0.1714, 0.5548, 0.2799], ["H", "2i", 0.2679, 0.1662, 0.5814], ["H", "2i", 0.2907, 0.4403, 0.5268], ["H", "2i", 0.342, 0.193, 0.8571], ["H", "2i", 0.295, 0.6988, 0.1562], ["H", "2i", 0.38, 0.0723, 0.0163], ["H", "2i", 0.4277, 0.6247, 0.6227], ["H", "2i", 0.4219, 0.1838, 0.4858], ["H", "2i", 0.4316, 0.6119, 0.8609], ["H", "2i", 0.5312, 0.491, 0.6573], ["O", "2i", 0.1329, 0.1549, 0.3741], ["O", "2i", 0.2711, 0.4902, 0.9843], ["O", "2i", 0.2957, 0.392, 0.7666], ["O", "2i", 0.5384, 0.0627, 0.8428]], "relaxed_in": "r²SCAN+rVV10", "starting_structure": "a measured one from the Crystallography Open Database"}, "values": {"sites": {"C1": {"Vzz_1e21_V_per_m2": 2.01, "asymmetry": 0.48}, "C2": {"Vzz_1e21_V_per_m2": 3.5, "asymmetry": 0.03}, "C3": {"Vzz_1e21_V_per_m2": -3.56, "asymmetry": 0.21}, "C4": {"Vzz_1e21_V_per_m2": 3.22, "asymmetry": 0.17}, "C5": {"Vzz_1e21_V_per_m2": 2.23, "asymmetry": 0.55}, "C6": {"Vzz_1e21_V_per_m2": 3.06, "asymmetry": 0.08}, "C7": {"Vzz_1e21_V_per_m2": 1.02, "asymmetry": 0.96}, "C8": {"Vzz_1e21_V_per_m2": 2.97, "asymmetry": 0.1}, "C9": {"Vzz_1e21_V_per_m2": -3.66, "asymmetry": 0.98}, "C10": {"Vzz_1e21_V_per_m2": 2.81, "asymmetry": 0.27}, "C11": {"Vzz_1e21_V_per_m2": 1.35, "asymmetry": 0.7}, "C12": {"Vzz_1e21_V_per_m2": 4.63, "asymmetry": 0.26}, "C13": {"Vzz_1e21_V_per_m2": 3.41, "asymmetry": 0.24}, "C14": {"Vzz_1e21_V_per_m2": 3.57, "asymmetry": 0.19}, "C15": {"Vzz_1e21_V_per_m2": 2.4, "asymmetry": 0.42}, "C16": {"Vzz_1e21_V_per_m2": 4.69, "asymmetry": 0.16}, "C17": {"Vzz_1e21_V_per_m2": 0.66, "asymmetry": 0.23}, "C18": {"Vzz_1e21_V_per_m2": 4.43, "asymmetry": 0.11}, "H1": {"Vzz_1e21_V_per_m2": 2.84, "asymmetry": 0.06, "isotope": "2H", "quadrupole_coupling_size_MHz": 0.196, "highest_NQR_line_MHz": 0.15}, "H2": {"Vzz_1e21_V_per_m2": 2.94, "asymmetry": 0.07, "isotope": "2H", "quadrupole_coupling_size_MHz": 0.203, "highest_NQR_line_MHz": 0.156}, "H3": {"Vzz_1e21_V_per_m2": 2.68, "asymmetry": 0.04, "isotope": "2H", "quadrupole_coupling_size_MHz": 0.185, "highest_NQR_line_MHz": 0.141}, "H4": {"Vzz_1e21_V_per_m2": 2.9, "asymmetry": 0.05, "isotope": "2H", "quadrupole_coupling_size_MHz": 0.201, "highest_NQR_line_MHz": 0.153}, "H5": {"Vzz_1e21_V_per_m2": 2.85, "asymmetry": 0.07, "isotope": "2H", "quadrupole_coupling_size_MHz": 0.197, "highest_NQR_line_MHz": 0.151}, "H6": {"Vzz_1e21_V_per_m2": 2.72, "asymmetry": 0.08, "isotope": "2H", "quadrupole_coupling_size_MHz": 0.188, "highest_NQR_line_MHz": 0.145}, "H7": {"Vzz_1e21_V_per_m2": 2.86, "asymmetry": 0.05, "isotope": "2H", "quadrupole_coupling_size_MHz": 0.198, "highest_NQR_line_MHz": 0.151}, "H8": {"Vzz_1e21_V_per_m2": 2.69, "asymmetry": 0.07, "isotope": "2H", "quadrupole_coupling_size_MHz": 0.186, "highest_NQR_line_MHz": 0.143}, "H9": {"Vzz_1e21_V_per_m2": 2.78, "asymmetry": 0.03, "isotope": "2H", "quadrupole_coupling_size_MHz": 0.192, "highest_NQR_line_MHz": 0.145}, "H10": {"Vzz_1e21_V_per_m2": 2.55, "asymmetry": 0.06, "isotope": "2H", "quadrupole_coupling_size_MHz": 0.177, "highest_NQR_line_MHz": 0.135}, "H11": {"Vzz_1e21_V_per_m2": 2.77, "asymmetry": 0.04, "isotope": "2H", "quadrupole_coupling_size_MHz": 0.191, "highest_NQR_line_MHz": 0.145}, "H12": {"Vzz_1e21_V_per_m2": 2.75, "asymmetry": 0.04, "isotope": "2H", "quadrupole_coupling_size_MHz": 0.19, "highest_NQR_line_MHz": 0.145}, "H13": {"Vzz_1e21_V_per_m2": 2.81, "asymmetry": 0.03, "isotope": "2H", "quadrupole_coupling_size_MHz": 0.194, "highest_NQR_line_MHz": 0.147}, "H14": {"Vzz_1e21_V_per_m2": 2.61, "asymmetry": 0.07, "isotope": "2H", "quadrupole_coupling_size_MHz": 0.18, "highest_NQR_line_MHz": 0.138}, "H15": {"Vzz_1e21_V_per_m2": 2.73, "asymmetry": 0.08, "isotope": "2H", "quadrupole_coupling_size_MHz": 0.189, "highest_NQR_line_MHz": 0.145}, "H16": {"Vzz_1e21_V_per_m2": 2.82, "asymmetry": 0.03, "isotope": "2H", "quadrupole_coupling_size_MHz": 0.195, "highest_NQR_line_MHz": 0.147}, "O1": {"Vzz_1e21_V_per_m2": 16.9, "asymmetry": 0.71, "Vzz_axis": "at 31° to its shortest bond (to C)", "isotope": "17O", "quadrupole_coupling_size_MHz": 10.5, "highest_NQR_line_MHz": 2.91}, "O2": {"Vzz_1e21_V_per_m2": -14.9, "asymmetry": 0.03, "Vzz_axis": "at 90° to its shortest bond (to C)", "isotope": "17O", "quadrupole_coupling_size_MHz": 9.2, "highest_NQR_line_MHz": 2.76}, "O3": {"Vzz_1e21_V_per_m2": 15.4, "asymmetry": 0.43, "Vzz_axis": "at 34° to its shortest bond (to C)", "isotope": "17O", "quadrupole_coupling_size_MHz": 9.52, "highest_NQR_line_MHz": 2.76}, "O4": {"Vzz_1e21_V_per_m2": -17.4, "asymmetry": 0.16, "Vzz_axis": "at 89° to its shortest bond (to C)", "isotope": "17O", "quadrupole_coupling_size_MHz": 10.7, "highest_NQR_line_MHz": 3.21}}}, "ground_state": {"method": "r²SCAN+rVV10", "program": "dft", "energy_above_hull_meV_per_atom": 197, "magnetic_order": "none"}, "notes_on_the_results": {"notes": ["By Löwdin's projections, O1's p orbital along the axis of Vzz holds 1.25 electrons, and the two across it 1.72 each on average; O3's p orbital along the axis of Vzz holds 1.27 electrons, and the two across it 1.71 each on average; O4's p orbital along the axis of Vzz holds 1.85 electrons, and the two across it 1.44 each on average. These counts move charge from anions to cations, so they compare only between sites with like neighbours, and to about 0.03 electron. In our tests such counts followed large changes of a gradient, but not always those of about 10%.", "Where the asymmetry is near 1, Vzz's sign and axis say little.", "The remaining notes are on the crystal's structure and ground state.", "The crystal's relaxation moved far from the starting structure.", "Its volume ends 7% smaller than in the measured structure from which it began. The calculation leaves out thermal and zero-point expansion."]}, "run_times": {"this_property": ["r²SCAN+rVV10 single point with electric field gradients (76 atoms, 72 k-points): 24 s on 16 vCPUs (AMD EPYC).", "r²SCAN+rVV10 single point (76 atoms, 72 k-points): 63 s on 16 vCPUs (AMD EPYC).", "Together these used 23 vCPU-minutes."]}}